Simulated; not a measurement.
{"what": "Decomposition of Al(CH3O)(CH3)2 in the gas", "formula": "AlC3H9O", "about": "The first step by which one uncharged molecule falls into two, in the gas, which competes with atomic layer deposition. Routes of several steps, chains of radicals, reactions between molecules and those on surfaces weren't searched, and any of them can be far faster. The molecule is a precursor, a co-reactant or a possible by-product of a cycle that deposits a conductor, and may never have been made. Formulas show which atoms are joined, and no multiple bonds.", "method": {"program": "The DFT code, in Gaussian basis sets, with all electrons and scalar relativity (X2C), but for the values that are marked as in plane waves.", "search": "The learned potential OrbMol-v2 searched each species' shapes, conformers and spins. It also ranked the breaking of every bond outside a ring, and the usual eliminations, in which an atom or group moves through a ring of up to six to another that then leaves. It sought the saddles of up to six with low products. DFT followed the loss of each ligand from a metal, and what the potential found likeliest of the rest. Retro-ene steps, those that break two bonds of a ring, and most within one alkyl group weren't searched.", "structures": "The lowest few forms of each low spin, and the saddles, were relaxed in PBE0-D3(BJ), which also gave the harmonic vibrations. That used x2c-TZVPPall on C and H, and the energies' basis on other atoms.", "energies": "Single points on those structures, each with a search for lower electronic states, in x2c-TZVPPall (quadruple zeta from K on) with added diffuse functions, and with no counterpoise correction. Open shells are unrestricted, and so is a singlet where that lowers it. Each species has the spin that is lowest in ωB97M-V, which is the main method, and a saddle has the molecule's. ωB97M(2) is a double hybrid, which can fail badly for a partly filled d shell.", "CCSD(T)": "On restricted Hartree–Fock orbitals, in x2c-TZVPPall, plus MP2's change on going to x2c-QZVPPall with added diffuse functions. Hf to Hg instead have cc-pwCVTZ-PP and cc-pwCVQZ-PP, with core potentials. The valence is correlated, with any shells just under it. It isn't extrapolated to a complete basis.", "plane_waves": "Four functionals that are used on metals' surfaces are shown for comparison, and enter no rate. They are PAW single points on the same structures and spins, with 10 Å or more between periodic images, and cutoffs centred on 510 or 570 eV. RPBE has no dispersion, and optB88-vdW is close kin to rev-vdW-DF2, so their agreement shows little.", "thermal_terms": "An ideal gas of rigid rotors with unscaled harmonic vibrations, in one conformer. The entropy of modes under about 100 cm⁻¹ is damped by Grimme's formula. All the methods share these terms, and the spin–orbit shift.", "charges_and_bond_orders": "Intrinsic charges come from the DFT code's own form of intrinsic atomic orbitals, and bond orders are Wiberg–Mayer indices in similar orbitals.", "rates": "A channel with a saddle has transition-state theory's rate, with no tunnelling. One without is a rough ceiling, as no path was calculated: the equilibrium constant, times the rate at which its products would rejoin at every collision of hard spheres 5 Å across. That ceiling and kT/h cap every channel. A barrier to rejoining, a change of spin or the need to line up can make the real rate lower by powers of ten. Each is then slowed to 100 Pa of N2 by Lindemann and Hinshelwood's formula, with strong collisions and harmonic states. They're forward rates alone, and an error of 10 kJ/mol changes one 8-fold at 300 °C. The shared entropies' error can be tenfold too, and isn't in the spread."}, "check_against_measurements": "A check on 9 measured activation energies (of β-hydride elimination from alkyls of B, Al and Ga, and of the decay of SiH4, Si2H6 and GeH4) missed its marks, as only 5 gave a saddle in PBE0. With ωB97M-V added for such saddles, 9 of the same cases give one, and ωB97M-V is off by a mean of 10 kJ/mol (6.3%), and most on Si2H6, whose saddle lies under its products. Its changes between like molecules are 83% off, and too few are clear for a verdict. On 36 measured main-group bond enthalpies (nearly all to H, halogens or alkyls, and none of them to Ga or In), ωB97M-V is off by a mean of 10 kJ/mol (3.1%), and passes the marks that were set beforehand. Against 5 measured rates of silanes' and aluminium alkyls' eliminations at high pressure, the rates were off by a mean factor of 18.1 in ωB97M-V, 19.8 in PBE0-D3(BJ) and 86.0 in r²SCAN-D4. As free-energy barriers, in ωB97M-V, 8 differences between them of over 0.2 eV (0.68 on average) were 29% off, and 100% had the right sign. So ωB97M-V missed our pass mark (tenfold, with differences under 50% off and 85% right in sign). No transition metal's rate was checked, nor the slowing at low pressure.", "searched": {"starts_of_the_molecule": 28, "channels_ranked_by_the_learned_potential": 11, "saddles_sought": 5, "saddles_that_it_found": 3}, "channels": [{"reaction": "Al(CH3O)(CH3)2 → AlH(CH3)2 + HCHO", "how": "H moves from C to Al through a ring of 4 atoms, and the bond between that Al and O breaks", "products_less_the_molecule": {"enthalpy_at_298_K_kJ_per_mol": {"ωB97M-V": 226.0, "PBE0-D3(BJ)": 231.9, "r²SCAN-D4": 234.1, "ωB97M(2)": 223.0, "CCSD(T)": 224.8}, "agreement": "They agree on its sign, and span 11 kJ/mol, or 5% of ωB97M-V's.", "the_same_in_plane_waves": {"rev-vdW-DF2": 216.7, "r²SCAN+rVV10": 236.9, "optB88-vdW": 216.9, "RPBE": 190.9}, "PBE0-D3(BJ)_entropy_at_298_K_and_1_bar_J_per_mol_K": 145}, "saddle": {"notes": "It's the lowest of 16 tries with the learned potential, refined in PBE0-D3(BJ). Only the potential's own saddle, which lies close by, was followed downhill to both sides. In ωB97M-V's enthalpy it lies below the separate products.", "over_the_molecule": {"enthalpy_at_298_K_kJ_per_mol": {"ωB97M-V": 189.3, "PBE0-D3(BJ)": 190.0, "r²SCAN-D4": 183.5, "ωB97M(2)": 189.5, "CCSD(T)": 191.4}, "agreement": "They agree on its sign, and span 8 kJ/mol, or 4% of ωB97M-V's.", "the_same_in_plane_waves": {"rev-vdW-DF2": 174.8, "r²SCAN+rVV10": 183.9, "optB88-vdW": 173.4, "RPBE": 172.4}, "PBE0-D3(BJ)_entropy_at_298_K_and_1_bar_J_per_mol_K": -14}, "in_PBE0-D3(BJ)": {"imaginary_wavenumber_cm⁻¹": 325, "breaking": [{"bond": "C–H", "length_Å": 2.317, "PBE0_order": 0.08}, {"bond": "Al–O", "length_Å": 2.045, "PBE0_order": 0.31}], "forming": [{"bond": "Al–H", "length_Å": 1.645, "PBE0_order": 0.75}], "atoms_Å": "Al 0.000 0.000 0.000; C 1.325 1.342 0.530; H 1.216 2.257 -0.061; H 2.346 0.979 0.377; H 1.235 1.634 1.580; C 0.077 -1.043 -1.656; H -0.136 -0.407 -2.520; H -0.650 -1.858 -1.662; H 1.070 -1.476 -1.803; C -0.700 -1.183 2.140; H -1.524 0.286 0.549; H -0.722 -0.202 2.630; H -1.472 -1.909 2.432; O 0.196 -1.506 1.369"}}, "forward_rate_at_300_°C": {"log10_per_s_in_100_Pa_of_N2": {"ωB97M-V": -4.7, "PBE0-D3(BJ)": -4.7, "r²SCAN-D4": -4.1, "ωB97M(2)": -4.7, "CCSD(T)": -4.9}, "in_ωB97M-V": {"at_high_pressure": {"log10_per_s": -4.7, "Arrhenius_energy_kJ_per_mol": 198, "log10_of_the_prefactor_per_s": 13.4}, "log10_of_the_share_of_10_Pa_of_this_reactant_that_this_step_alone_would_split_at_equilibrium": -4.4}}}, {"reaction": "Al(CH3O)(CH3)2 → Al(CH3O)(CH3) + CH3", "how": "a ligand leaves the metal", "products_less_the_molecule": {"enthalpy_at_298_K_kJ_per_mol": {"ωB97M-V": 356.5, "PBE0-D3(BJ)": 332.0, "r²SCAN-D4": 319.3, "ωB97M(2)": 350.9, "CCSD(T)": 344.8}, "agreement": "They agree on its sign, and span 37 kJ/mol, or 10% of ωB97M-V's.", "the_same_in_plane_waves": {"rev-vdW-DF2": 326.5, "r²SCAN+rVV10": 319.8, "optB88-vdW": 324.2, "RPBE": 303.7}, "PBE0-D3(BJ)_entropy_at_298_K_and_1_bar_J_per_mol_K": 148}, "ceiling_on_the_forward_rate_at_300_°C": {"log10_per_s_in_100_Pa_of_N2": {"ωB97M-V": -14.6, "PBE0-D3(BJ)": -12.4, "r²SCAN-D4": -11.2, "ωB97M(2)": -14.1, "CCSD(T)": -13.5}, "in_ωB97M-V": {"at_high_pressure": {"log10_per_s": -14.6, "Arrhenius_energy_kJ_per_mol": 356, "log10_of_the_prefactor_per_s": 17.8}, "log10_of_the_share_of_10_Pa_of_this_reactant_that_this_step_alone_would_split_at_equilibrium": -10.3}}}, {"reaction": "Al(CH3O)(CH3)2 → Al(CH3)2 + CH3O", "how": "a ligand leaves the metal", "products_less_the_molecule": {"enthalpy_at_298_K_kJ_per_mol": {"ωB97M-V": 489.6, "PBE0-D3(BJ)": 456.7, "r²SCAN-D4": 457.2, "ωB97M(2)": 489.6, "CCSD(T)": 493.1}, "agreement": "They agree on its sign, and span 36 kJ/mol, or 7% of ωB97M-V's.", "the_same_in_plane_waves": {"rev-vdW-DF2": 460.8, "r²SCAN+rVV10": 460.2, "optB88-vdW": 461.9, "RPBE": 423.7}, "spin–orbit_shift_within_those_kJ_per_mol (only degenerate radicals' and atoms' first-order lowering)": -0.8, "PBE0-D3(BJ)_entropy_at_298_K_and_1_bar_J_per_mol_K": 153}, "ceiling_on_the_forward_rate_at_300_°C": {"log10_per_s_in_100_Pa_of_N2": {"ωB97M-V": -26.5, "PBE0-D3(BJ)": -23.5, "r²SCAN-D4": -23.6, "ωB97M(2)": -26.5, "CCSD(T)": -26.8}, "in_ωB97M-V": {"at_high_pressure": {"log10_per_s": -26.5, "Arrhenius_energy_kJ_per_mol": 490, "log10_of_the_prefactor_per_s": 18.1}, "log10_of_the_share_of_10_Pa_of_this_reactant_that_this_step_alone_would_split_at_equilibrium": -16.2}}}, {"reaction": "Al(CH3O)(CH3)2 → Al(CH3O) + C2H6", "how": "an elimination", "products_less_the_molecule": {"enthalpy_at_298_K_kJ_per_mol": {"ωB97M-V": 101.5, "PBE0-D3(BJ)": 106.8, "r²SCAN-D4": 123.8, "ωB97M(2)": 99.3, "CCSD(T)": 104.0}, "agreement": "They agree on its sign, and span 24 kJ/mol, or 24% of ωB97M-V's.", "the_same_in_plane_waves": {"rev-vdW-DF2": 90.5, "r²SCAN+rVV10": 124.1, "optB88-vdW": 93.8, "RPBE": 84.7}, "PBE0-D3(BJ)_entropy_at_298_K_and_1_bar_J_per_mol_K": 106}, "saddle": "In 48 tries the learned potential found no saddle that joins these, which doesn't show that there is none. It has no rate."}], "these_channels_together": {"conditions": "10 Pa of the vapour in 100 Pa of N2. In ωB97M-V at 300 °C the fastest is Al(CH3O)(CH3)2 → AlH(CH3)2 + HCHO, which has the rate of its saddle. It's for single molecules, with no oligomer counted.", "fastest_of_them_at_300_°C": "the same in every method", "log10_of_the_forward_rate_per_s": {"100 °C": {"ωB97M-V": -14.3, "PBE0-D3(BJ)": -14.8, "r²SCAN-D4": -15.1, "ωB97M(2)": -14.3, "CCSD(T)": -14.6}, "200 °C": {"ωB97M-V": -8.5, "PBE0-D3(BJ)": -8.6, "r²SCAN-D4": -8.2, "ωB97M(2)": -8.5, "CCSD(T)": -8.7}, "300 °C": {"ωB97M-V": -4.7, "PBE0-D3(BJ)": -4.7, "r²SCAN-D4": -4.1, "ωB97M(2)": -4.7, "CCSD(T)": -4.9}, "400 °C": {"ωB97M-V": -2.0, "PBE0-D3(BJ)": -2.0, "r²SCAN-D4": -1.5, "ωB97M(2)": -2.0, "CCSD(T)": -2.2}}, "spread_across_methods_in_powers_of_ten": {"100 °C": 0.9, "200 °C": 0.5, "300 °C": 0.7, "400 °C": 0.6}, "°C_at_which_the_forward_rate_reaches_0.01_per_s": {"ωB97M-V": 400, "PBE0-D3(BJ)": 400, "r²SCAN-D4": 380, "ωB97M(2)": 400, "CCSD(T)": 405}, "°C_at_which_Al(CH3O)(CH3)2 → AlH(CH3)2 + HCHO_alone_would_split_1%_of_10_Pa_of_its_reactant_at_equilibrium": {"ωB97M-V": 475, "PBE0-D3(BJ)": 495, "r²SCAN-D4": 500, "ωB97M(2)": 465, "CCSD(T)": 470}}, "species": [{"species": "Al(CH3O)(CH3)2", "spin_in_ωB97M-V": "singlet", "in_PBE0-D3(BJ)": {"ligands": [{"ligand": "CH3", "count": 2, "distances_Å": {"Al–C": [1.952]}, "summed_bond_order": 0.81, "intrinsic_charge_e": -0.39}, {"ligand": "CH3O", "count": 1, "distances_Å": {"Al–O": [1.697]}, "summed_bond_order": 0.81, "intrinsic_charge_e": -0.5}], "centre's_charge_e": {"intrinsic": 1.27, "Bader": 2.36}, "dipole_moment_D": 0.93, "highest_filled_level_eV": -7.53, "orbital_gap_eV": 7.1, "zero_point_energy_kJ_per_mol": 296.3, "entropy_at_298_K_J_per_mol_K": 391, "atoms_Å": "Al 0.000 0.000 0.000; C 1.035 1.550 0.580; H 0.394 2.339 0.984; H 1.621 1.982 -0.234; H 1.736 1.280 1.377; C 0.183 -0.885 -1.722; H -0.067 -0.205 -2.542; H -0.464 -1.760 -1.804; H 1.214 -1.208 -1.893; C -1.549 -0.299 2.353; H -2.615 -0.050 2.366; H -0.998 0.565 2.747; H -1.395 -1.136 3.042; O -1.149 -0.653 1.064"}}, {"species": "Al(CH3O)(CH3)", "spin_in_ωB97M-V": "doublet", "in_PBE0-D3(BJ)": {"ligands": [{"ligand": "CH3", "count": 1, "distances_Å": {"Al–C": [1.966]}, "summed_bond_order": 0.88, "intrinsic_charge_e": -0.35}, {"ligand": "CH3O", "count": 1, "distances_Å": {"Al–O": [1.695]}, "summed_bond_order": 0.86, "intrinsic_charge_e": -0.49}], "centre's_charge_e": {"intrinsic": 0.84, "Bader": 1.56}, "atoms_Å": "Al 0.000 0.000 0.000; C 1.627 -0.371 1.039; H 1.539 0.059 2.041; H 2.489 0.079 0.541; H 1.796 -1.443 1.153; C -0.683 1.867 -2.092; H -0.734 2.940 -1.884; H -1.705 1.472 -2.092; H -0.270 1.738 -3.097; O 0.134 1.235 -1.153"}}, {"species": "CH3", "spin_in_ωB97M-V": "doublet", "in_PBE0-D3(BJ)": {"bond_lengths_Å": {"C–H": [1.08]}, "atoms_Å": "C 0.000 0.000 0.000; H 0.208 0.568 0.894; H -0.318 -1.029 0.076; H 0.110 0.460 -0.970"}}, {"species": "Al(CH3)2", "spin_in_ωB97M-V": "doublet", "in_PBE0-D3(BJ)": {"ligands": [{"ligand": "CH3", "count": 2, "distances_Å": {"Al–C": [1.969]}, "summed_bond_order": 0.87, "intrinsic_charge_e": -0.38}], "centre's_charge_e": {"intrinsic": 0.76, "Bader": 1.49}, "atoms_Å": "Al 0.000 0.000 0.000; C 1.022 0.867 -1.443; H 1.653 1.657 -1.020; H 1.660 0.190 -2.011; H 0.329 1.350 -2.141; C -1.183 1.140 1.086; H -1.712 0.611 1.879; H -0.596 1.945 1.544; H -1.927 1.615 0.437"}}, {"species": "CH3O", "spin_in_ωB97M-V": "doublet", "in_PBE0-D3(BJ)": {"bond_lengths_Å": {"C–H": [1.1, 1.11], "C–O": [1.35]}, "atoms_Å": "C 0.000 0.000 0.000; H 0.442 -0.913 -0.423; H -1.065 0.090 -0.254; H 0.047 -0.116 1.100; O 0.713 1.119 -0.273"}}, {"species": "AlH(CH3)2", "spin_in_ωB97M-V": "singlet", "in_PBE0-D3(BJ)": {"ligands": [{"ligand": "CH3", "count": 2, "distances_Å": {"Al–C": [1.953]}, "summed_bond_order": 0.84, "intrinsic_charge_e": -0.39}, {"ligand": "H", "count": 1, "distances_Å": {"Al–H": [1.594]}, "summed_bond_order": 0.9, "intrinsic_charge_e": -0.25}], "centre's_charge_e": {"intrinsic": 1.03, "Bader": 2.27}, "atoms_Å": "Al 0.000 0.000 0.000; C 1.886 -0.246 0.446; H 1.980 -0.956 1.276; H 2.354 0.683 0.782; H 2.473 -0.646 -0.384; C -0.869 -0.971 -1.455; H -1.599 -1.682 -1.053; H -0.172 -1.534 -2.079; H -1.434 -0.293 -2.103; H -0.877 0.999 0.879"}}, {"species": "HCHO", "spin_in_ωB97M-V": "singlet", "in_PBE0-D3(BJ)": {"bond_lengths_Å": {"C–H": [1.11], "C–O": [1.2]}, "atoms_Å": "C 0.000 0.000 0.000; H -0.018 0.589 0.937; H -0.346 -1.049 0.077; O 0.372 0.470 -1.035"}}, {"species": "Al(CH3O)", "spin_in_ωB97M-V": "singlet", "in_PBE0-D3(BJ)": {"ligands": [{"ligand": "CH3O", "count": 1, "distances_Å": {"Al–O": [1.675]}, "summed_bond_order": 0.97, "intrinsic_charge_e": -0.47}], "centre's_charge_e": {"intrinsic": 0.47, "Bader": 0.87}, "atoms_Å": "Al 0.000 0.000 0.000; C -1.488 -2.377 1.231; H -1.018 -2.689 2.169; H -1.484 -3.231 0.548; H -2.529 -2.115 1.442; O -0.812 -1.299 0.676"}}, {"species": "C2H6", "spin_in_ωB97M-V": "singlet", "in_PBE0-D3(BJ)": {"bond_lengths_Å": {"C–H": [1.09], "C–C": [1.52]}, "atoms_Å": "C 0.000 0.000 0.000; H -0.835 0.075 -0.699; H 0.750 -0.650 -0.455; H 0.440 0.995 0.092; C -0.451 -0.534 1.348; H -0.893 -1.528 1.256; H -1.201 0.117 1.803; H 0.384 -0.609 2.047"}}], "relaxed_again_in_plane_waves": {"method": "From the same search, relaxed in rev-vdW-DF2 with the spin held, and with vibrations by finite differences. Its entropy is harmonic, at 1 bar, with softer modes raised to 50 cm⁻¹.", "species": [{"species": "Al(CH3O)(CH3)2", "in_rev-vdW-DF2": {"spin": "singlet", "entropy_at_298_K_J_per_mol_K": 401, "wavenumbers_cm⁻¹_(imaginary_as_negative)": "-10 45 83 111 115 156 199 251 516 568 608 655 676 703 764 1110 1148 1169 1189 1189 1404 1405 1406 1407 1438 1448 1455 2887 2932 2935 2942 2958 2996 2997 3014 3026"}}]}, "run_times": ["search over shapes, conformers and spins, with the learned potential OrbMol-v2, 9 runs (4 to 14 atoms): 10 to 50 s each on 4 vCPUs (AMD EPYC, Intel Xeon).", "rev-vdW-DF2 relaxations and vibrations in plane waves, in the DFT code (14 atoms): 737 s on 8 vCPUs (AMD EPYC).", "single points in four functionals in plane waves, in the DFT code, 11 runs (4 to 14 atoms): 43 to 181 s each on 8 vCPUs (AMD EPYC).", "PBE0-D3(BJ) relaxations and vibrations, in the DFT code, 9 runs (4 to 14 atoms): 8 to 93 s each on 4 vCPUs (AMD EPYC).", "single points in four functionals, with PBE0's charges and bond orders, in the DFT code, 10 runs (4 to 14 atoms): 8 to 81 s each on 4 vCPUs (AMD EPYC).", "survey of the ways to fall apart, with the learned potential OrbMol-v2 (14 atoms): 46 s on 4 vCPUs (AMD EPYC).", "CCSD(T) in a triple-zeta basis, and MP2 in a quadruple-zeta one, in the DFT code, 2 runs (14 atoms): 25 to 41 s each on 16 vCPUs (AMD EPYC).", "CCSD(T) in a triple-zeta basis, and MP2 in a quadruple-zeta one, in the DFT code, 3 runs (9 to 10 atoms): 9 to 57 s each on 8 vCPUs (AMD EPYC).", "CCSD(T) in a triple-zeta basis, and MP2 in a quadruple-zeta one, in the DFT code, 5 runs (4 to 8 atoms): 4 to 20 s each on 4 vCPUs (AMD EPYC).", "search for a saddle point, with the learned potential OrbMol-v2, 5 runs (14 atoms): 158 to 385 s each on 4 vCPUs (AMD EPYC).", "PBE0-D3(BJ) saddle search and vibrations, in the DFT code (14 atoms): 81 s on 4 vCPUs (AMD EPYC)."]}